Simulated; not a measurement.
{"formula": "Ba2LuSbO6", "space_group": "Fm-3m", "property": "Seebeck coefficient against doping and temperature", "of": {"carriers": "electrons"}, "method": {"name": "Boltzmann equation at a constant relaxation time, on HSE06's bands with spin–orbit coupling, as our own script fitted them to its levels and r²SCAN's", "program": "The DFT code and BoltzTraP2 26.3.1", "known_error": "In our only tests with gaps over 1 eV in r²SCAN, on three oxides and TiCoSb, whose gaps reach 2.2 eV, it fell short of all 14 measured coefficients, typically by a third."}, "notes": ["BoltzTraP2 interpolated the bands from 103 k-points that symmetry leaves distinct, and misses further points near the edges by about 4 meV.", "Each mass is that of one parabolic band with as many electrons and the same conductivity or Seebeck coefficient.", "While one sign of carrier conducts, the coefficient depends on how the relaxation time changes with energy, and not on its length. The second set of values has scattering in proportion to the density of states, which in doped crystals missed measurements by more, nearly always falling short, and sometimes had the wrong sign.", "Doping only moves the Fermi level in the static crystal's bands, which is crude at 10²¹ per cm³. Phonon drag and polarons are left out, and whether the crystal can be so doped or so heated isn't calculated.", "The remaining notes are on the crystal's structure and ground state.", "The gap in r²SCAN is typically 20 to 30% too narrow, by our tests."], "caution": "Some of these results are doubtful; see the notes after them.", "structure": {"cell": {"a": 8.365}, "sites": [["Ba", "8c", 0.25, 0.25, 0.25], ["Lu", "4a", 0, 0, 0], ["Sb", "4b", 0.5, 0.5, 0.5], ["O", "24e", 0.2617, 0, 0]], "relaxed_in": "r²SCAN", "starting_structure": "a calculated one from the Materials Project"}, "values": {"net_doping_per_cm3": [1e+18, 1e+19, 1e+20, 1e+21], "seebeck_coefficient_microvolt_per_K": {"300 K": [-361, -175, -50, null], "600 K": [-451, -257, -96, null], "900 K": [-506, -310, -135, null]}, "seebeck_coefficient_with_scattering_by_density_of_states_microvolt_per_K": {"300 K": [-312, -134, -29, null], "600 K": [-401, -210, -60, null], "900 K": [-452, -257, -87, null]}, "conductivity_over_relaxation_time_1e18_per_ohm_m_s": {"300 K": [0.077, 0.76, 7.0, null], "600 K": [0.074, 0.74, 6.9, null], "900 K": [0.071, 0.71, 6.7, null]}, "fermi_level_above_the_conduction_band_bottom_eV": {"300 K": [-0.04, 0.03, 0.21, null], "600 K": [-0.14, -0.01, 0.2, null], "900 K": [-0.26, -0.08, 0.17, null]}, "conductivity_mass_in_electron_masses": {"300 K": [0.36, 0.37, 0.4, null], "600 K": [0.38, 0.38, 0.41, null], "900 K": [0.4, 0.4, 0.42, null]}, "seebeck_mass_in_electron_masses": {"300 K": [0.36, 0.36, 0.37, null], "600 K": [0.36, 0.36, 0.37, null], "900 K": [0.37, 0.37, 0.38, null]}, "highest_power_factor_over_relaxation_time_1e10_W_per_m_K2_s": {"300 K": 2.5, "600 K": 6.7, "900 K": 13}, "doping_at_that_power_factor_per_cm3": {"300 K": 2e+19, "600 K": 5e+19, "900 K": 5e+20}, "seebeck_coefficient_at_that_power_factor_microvolt_per_K": {"300 K": -130, "600 K": -134, "900 K": -72}, "with_a_coefficient_of_at_least_100_microvolt_per_K": {"highest_power_factor_over_relaxation_time_1e10_W_per_m_K2_s": {"900 K": 12}, "doping_at_that_power_factor_per_cm3": {"900 K": 1e+20}, "seebeck_coefficient_at_that_power_factor_microvolt_per_K": {"900 K": -130}}, "gap_of_these_bands_eV": 5.4}, "ground_state": {"method": "r²SCAN", "program": "dft", "energy_above_hull_meV_per_atom": 0, "magnetic_order": "none"}, "notes_on_the_results": {"notes": ["The bands are r²SCAN's, corrected by a fit to HSE06's own levels at 77 k-points. Near the edges the fit misses a point that is left out of it by about 24 meV, on average.", "The bands have a gap of 5.40 eV, against a gap of 4.34 eV in r²SCAN with spin–orbit coupling.", "Within 0.3 eV of their bottom, the conduction bands have minima at Γ (one valley). Near the valence band's top the fit misses one of HSE06's own levels by 97 meV.", "A null Seebeck coefficient at one doping is where the Fermi level would lie over 0.5 eV beyond the gap, which wasn't calculated.", "The highest power factor is sought among the dopings of 10¹⁷ to 10²¹ per cm³ that give the coefficient the carriers' own sign, and leave the Fermi level within 0.5 eV of the gap. At 900 K it is still rising at one of those limits. At 900 K its coefficient is under 100 μV/K in size, so the carriers' own conduction of heat would leave a poor thermoelectric.", "The remaining notes are on the crystal's structure and ground state.", "Learned potentials relaxed some other structures of this formula and put them higher, and DFT didn't calculate them, so one may still be lower."]}, "run_times": {"this_property": ["r²SCAN+SOC single point with band energies, 4 runs (10 atoms, 4×4×4 k-mesh): from 9 s (bands at 27 k-points) to 15 s (bands at 78 k-points) on 16 vCPUs (AMD EPYC), summing to 45 s.", "r²SCAN+SOC single point with band energies, 2 runs (10 atoms, 4×4×4 k-mesh): 15 s (bands at 4 k-points) and 24 s (bands at 10 k-points) on 4 vCPUs (Intel Xeon).", "Gaussian-process model of a hybrid's correction to the bands, 5 runs: 1 to 4 s each on 4 vCPUs (Intel Xeon), summing to 11 s.", "HSE06+SOC single point with band energies, 4 runs (10 atoms, 3×3×3 k-mesh, light settings): from 38 s to 45 s (both of those: bands at 17 k-points) on 16 vCPUs (AMD EPYC), summing to 2.8 min.", "BoltzTraP2, band interpolation and Boltzmann transport (10 atoms, 12 bands, 103 irreducible k-points): 10 s on 4 vCPUs (Intel Xeon).", "BoltzTraP2, band interpolation and search for valleys (10 atoms, 12 bands, 103 irreducible k-points): 3 s on 4 vCPUs (Intel Xeon).", "Together these used 61 vCPU-minutes."]}}